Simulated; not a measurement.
{"formula": "Ba3AgSi2O8", "space_group": "C2/m", "property": "band gap and magnetic moments under pressure", "method": {"name": "r²SCAN, from cells of slightly less and more volume with the shape and atoms relaxed, at 0 K", "program": "dft", "known_error": "In our tests of r²SCAN on nine mostly stiff crystals without moments, the gap's dE/d ln V was on average 1.0 eV from the measured one and its dE/dP 7 meV per GPa, though a soft crystal's error per GPa can be many times that, and those tests say nothing of a magnet's slopes."}, "notes": ["The remaining notes are on the crystal's structure and ground state.", "r²SCAN can choose the wrong magnetic order, or give one to a crystal that really has none."], "caution": "Some of these results are doubtful; see the notes after them.", "values": {"gap_slope_with_pressure_meV_per_GPa": 11.2, "gap_slope_with_log_volume_eV": -0.94, "least_direct_gap_slope_with_log_volume_eV": -1.03, "log_moment_slope_with_log_volume": -0.03, "hydrostatic_bulk_modulus_GPa": 84.3}, "structure": {"cell": {"a": 9.765, "b": 5.83, "c": 7.423, "beta": 93.25}, "sites": [["Ag", "2a", 0, 0, 0], ["Ba", "2c", 0, 0, 0.5], ["Ba", "4i", 0.3389, 0, 0.8323], ["Si", "4i", 0.3257, 0, 0.2794], ["O", "4i", 0.162, 0, 0.205], ["O", "4i", 0.3289, 0, 0.4956], ["O", "8j", 0.1015, 0.2727, 0.803]], "relaxed_in": "r²SCAN", "starting_structure": "a calculated one from the Alexandria database"}, "ground_state": {"method": "r²SCAN", "program": "dft", "energy_above_hull_meV_per_atom": 65, "band_gap_eV": 0.5, "magnetic_order": "antiferromagnetic"}, "notes_on_the_results": {"notes": ["With 2% less and more volume (steps of 0.02 in ln V), and the shape and atoms relaxed, in the same magnetic order, the pressure changes by +1.77 and −1.60 GPa, which is a bulk modulus of 84.3 GPa. Each 1% of volume changes a by 0.30%, b by 0.42% and c by 0.28%, and the angles too.", "The r²SCAN gap changes by +18 meV when squeezed and by −19 meV when stretched, so dE/d ln V is −0.94 eV and dE/dP is 11.2 meV per GPa.", "The least direct gap changes by +17 meV when squeezed and by −24 meV when stretched, so its dE/d ln V is −1.03 eV and its dE/dP is 12.2 meV per GPa.", "The integral of the spin density's size, which is 0.07 μB per atom, changes by +0.03% when squeezed and by −0.11% when stretched, so d ln m/d ln V is −0.03.", "In this method a strain lowers the structure's energy, so it is mechanically unstable, and these results are for it with its symmetry kept.", "A slope of under 1 eV in the volume is within the method's error, so even its sign is unsure.", "The remaining notes are on the crystal's structure and ground state.", "The crystal's relaxation began in space group P-3m1 with 14 atoms in the primitive cell, and didn't keep that symmetry.", "Without a U, the gap in r²SCAN of a compound with moments on an open d shell can be several times too narrow."]}, "run_times": {"this_property": ["r²SCAN relaxation in a fixed cell, 7 runs (28 atoms, 96 k-points, spin-polarised): from 23 s (2 steps) to 2.0 min (5 steps) on 16 vCPUs, summing to 6.7 min.", "r²SCAN single point with band energies, 3 runs (28 atoms, 96 k-points, bands at 35 k-points, spin-polarised): 38 to 51 s each on 16 vCPUs (Intel Xeon), summing to 2.2 min.", "Together these used 2.4 vCPU-hours."]}}